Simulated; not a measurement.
{"formula": "CuCl", "space_group": "F-43m", "property": "an insulator's band gap by Slater's half-occupation idea, a semilocal stand-in for GW", "method": {"name": "the DFT-1/2 method, starting from the crystal as relaxed in r²SCAN", "program": "VASP 6.6.1; Quantum ESPRESSO 7.5 for the free atoms' tabulated potentials", "run_in": "PBEsol-1/2", "in_general": "Ferreira, Marques and Teles's method (2008) adds to PBEsol the change in an atom's potential on losing half an electron, cut off to give the widest gap. It is self-consistent, without spin–orbit coupling. Against Tran and Blaha's measured gaps (2017), ours average 0.3 eV too wide for 32 semiconductors (at worst 1.0), and too narrow for five wide-gap oxides (0.5), seven wide-gap halides (1.0), and copper(I) oxide and halides (0.9). Quantum ESPRESSO's atomic code gives that change in the potential, and VASP the levels. Our own scripts trim the change, add it to the PAW data, choose the shells and radii, and find the band edges.", "caveats": ["The compounds of copper(I) that we compared with measurement have much Cu d at the top too. On average the gaps of three halides and an oxide came out 0.9 eV too narrow, and those of six chalcopyrites with S, Se or Te 0.3 eV.", "Its base functional and its rule for d shells were kept here partly because the alternatives overshot measured gaps further, and this crystal may have been among those compared."]}, "structure": {"cell": {"a": 5.357}, "sites": [["Cu", "4a", 0, 0, 0], ["Cl", "4c", 0.25, 0.25, 0.25]], "relaxed_in": "r²SCAN", "starting_structure": "a measured one from the Crystallography Open Database"}, "values": {"band_gap_in_PBEsol-1/2_in_eV": 2.54, "excess_of_the_least_direct_gap_over_the_band_gap_in_PBEsol-1/2_in_eV": 0}, "notes_on_the_results": {"notes": ["Band gap in PBEsol-1/2, by VASP, on the structure that r²SCAN gave: 2.54 eV, direct, at Γ.", "In plain PBEsol, the valence top's projection on the atoms' orbitals is 77% Cu d and 22% Cl p. Cl 3p came to hold a quarter of it once another shell had been corrected. Half an electron was taken from each of Cu 3d and Cl 3p.", "The radii were scanned on a coarser k-mesh, where plain PBEsol gives a gap of 0.47 eV. With Cu 3d's potential cut off at 0.98, 1.15 and 1.34 Å, the gap is 2.44, 2.53 and 2.45 eV, against 0.98 without it, so 1.15 Å was taken. With Cl 3p's potential cut off at 1.43, 1.68 and 1.96 Å, the gap is 2.43, 2.53 and 2.43 eV, against 1.75 without it, so 1.68 Å was taken.", "With the correction, the projection is 79% Cu d and 21% Cl p at the valence top, and 55% Cu s and 45% Cl s at the conduction bottom. Only 41% of the bottom projects on the atoms' orbitals, so much of it lies outside their spheres, which those shares don't show. The compounds of copper(I) that we compared with measurement have much Cu d at the top too. On average the gaps of three halides and an oxide came out 0.9 eV too narrow, and those of six chalcopyrites with S, Se or Te 0.3 eV.", "Band gap in r²SCAN itself, by our DFT code in the ground state: 0.97 eV, direct, at Γ."]}, "run_times": {"this_calculation": ["VASP, PBEsol-1/2 ground state and band-edge search, with the coarser runs that choose the correction (2 atoms, 8×8×8 k-mesh): 46 s on 16 vCPUs (AMD EPYC)."]}}